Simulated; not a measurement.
{"formula": "C16H16N2O4", "space_group": "P-1", "property": "relaxed structure and formation energy", "method": {"name": "r²SCAN+rVV10", "program": "dft", "known_error": "On molecular and organic crystals with hydrogen in our tests, none with a Hubbard U, it put 14 formation energies 0.1 eV per atom below their measured enthalpies, and made volumes 5% too small, on average. Its competing phases and elements may have used any of our builds. Put on one zero, their energies agreed within 0.13 meV per atom in nine of ten, but about one magnetic run in fifty ended in another state."}, "notes": ["The hull is built from a list of measured and predicted phases of these elements, in the same method. Most of those were relaxed by a learned potential and then loosely by DFT, which in a few left the potential's cell as it was.", "The formation energy leaves out zero-point energy, which matters with so much hydrogen, and in our tests those of compounds rich in N–H bonds lay 0.06 to 0.19 eV per atom below their measured enthalpies.", "The cohesive energy is relative to free atoms, and not to free molecules.", "An organic compound can lie far above the hull and still keep, since its bonds change only over high barriers.", "The groups are judged by their atoms' distances, and leave out bonds to metals.", "A label such as C1 counts that element's sites, in the structure's order.", "The formation energy is relative to graphite, H₂ molecules, O₂ molecules and N₂ molecules.", "Our list of phases has no other structure of this formula, so none was compared.", "In a crystal of molecules, the gap in r²SCAN+rVV10 was typically 35 to 45% narrower than by G₀W₀ in our tests."], "structure": {"cell": {"a": 4.393, "b": 4.954, "c": 15.203, "alpha": 90.03, "beta": 83.06, "gamma": 88.91}, "sites": [["C", "2i", 0.0383, 0.4246, 0.2344], ["C", "2i", 0.0374, 0.5729, 0.8522], ["C", "2i", 0.0915, 0.237, 0.087], ["C", "2i", 0.2497, 0.2292, 0.2596], ["C", "2i", 0.2962, 0.0401, 0.1115], ["C", "2i", 0.3323, 0.2392, 0.3508], ["C", "2i", 0.3738, 0.0385, 0.1969], ["C", "2i", 0.3771, 0.9499, 0.536], ["H", "2i", 0.0292, 0.2405, 0.0201], ["H", "2i", -0.0122, 0.4288, 0.6514], ["H", "2i", 0.2014, 0.4227, 0.8701], ["H", "2i", 0.1761, 0.0836, 0.539], ["H", "2i", 0.3118, 0.7457, 0.5201], ["H", "2i", 0.3945, 0.8895, 0.0641], ["H", "2i", 0.405, 0.1059, 0.6642], ["H", "2i", 0.463, 0.1125, 0.7852], ["O", "2i", 0.0919, 0.392, 0.707], ["O", "2i", 0.2299, 0.4264, 0.4027], ["N", "2i", 0.4813, 0.9527, 0.6229]], "relaxed_in": "r²SCAN+rVV10", "before_relaxation": {"source": "a measured one from the Crystallography Open Database", "space_group": "P-1", "cell": {"a": 4.631, "b": 5.044, "c": 15.296, "alpha": 89.09, "beta": 83.31, "gamma": 85.96}, "sites": [["C", "2i", 0.0357, 0.4263, 0.2365], ["C", "2i", 0.0416, 0.5766, 0.8481], ["C", "2i", 0.0845, 0.2384, 0.0925], ["C", "2i", 0.2459, 0.2361, 0.2615], ["C", "2i", 0.2895, 0.0493, 0.1162], ["C", "2i", 0.3293, 0.2466, 0.3517], ["C", "2i", 0.3674, 0.0507, 0.1998], ["C", "2i", 0.3888, 0.9487, 0.5351], ["H", "2i", 0.0312, 0.2405, 0.0357], ["H", "2i", 0.0323, 0.41, 0.6589], ["H", "2i", 0.1816, 0.4505, 0.8648], ["H", "2i", 0.2087, 0.0598, 0.5364], ["H", "2i", 0.3483, 0.7696, 0.5204], ["H", "2i", 0.3742, 0.922, 0.076], ["H", "2i", 0.4291, 0.0752, 0.6567], ["H", "2i", 0.4932, 0.0774, 0.7844], ["O", "2i", 0.0959, 0.3892, 0.7066], ["O", "2i", 0.2318, 0.4317, 0.4021], ["N", "2i", 0.4887, 0.9466, 0.6214]]}}, "values": {"formation_energy_eV_per_atom": -0.271, "energy_above_hull_meV_per_atom": 163, "cohesive_energy_eV_per_atom": 5.05, "band_gap_eV": 3.07, "gap_is_direct": false, "least_direct_gap_eV": 3.23, "density_g_per_cm3": 1.52, "volume_Å3_per_atom": 8.64, "magnetic_order": "none", "covalent_groups_of_non_metals_per_formula_unit": {"C16H16N2O4": 1}, "dimensions_of_bonding": 0, "is_polar": false, "nearest_neighbours_Å": {"H–N": 1.01, "H–O": 1.02, "C–H": 1.08, "C–O": 1.26, "C–C": 1.38}, "neighbours": {"C1": "1 O at 1.34 Å and 2 C at 1.40 and 1.41 Å", "C2, C3, C5 and C7": "1 H at 1.08 to 1.09 Å and 2 C at 1.38 to 1.40 Å (C–C–C 119 to 121°)", "C4": "3 C (1 at 1.40, 1 at 1.41 and 1 at 1.48 Å)", "C6": "1 O at 1.26 Å, 1 N at 1.34 Å and 1 C at 1.48 Å", "C8": "2 H at 1.09 Å (109° apart), 1 N at 1.45 Å and 1 C at 1.53 Å (N–C–C 112°)", "H1, H3, H4, H5, H6 and H8": "1 C at 1.08 to 1.09 Å", "H2": "1 O at 1.02 Å, facing 1 O at 1.51 Å (O–H···O 155°)", "H7": "1 N at 1.01 Å, facing 1 O at 2.01 Å (N–H···O 152°)", "O1": "1 H at 1.02 Å and 1 C at 1.34 Å", "O2": "1 C at 1.26 Å", "N": "1 H at 1.01 Å and 2 C at 1.34 and 1.45 Å (C–N–C 122°)"}, "lowest_mixture_of_other_formulas": [{"formula": "C", "share_of_atoms": 0.408}, {"formula": "NH3·H2O", "space_group": "Pbca", "share_of_atoms": 0.368, "formation_energy_eV_per_atom": -0.675}, {"formula": "H2O", "space_group": "R-3", "share_of_atoms": 0.158, "formation_energy_eV_per_atom": -1.067, "structure_is_from": "the Materials Project"}, {"formula": "CH4", "space_group": "I-43m", "share_of_atoms": 0.066, "formation_energy_eV_per_atom": -0.258, "structure_is_from": "the Materials Project"}], "energy_above_that_mixture_meV_per_atom": 163}, "measured": ["Measured at an unlisted temperature: a = 4.631 Å, b = 5.044 Å, c = 15.296 Å, α = 89.09°, β = 83.31° and γ = 85.96° (Acta Crystallographica E, 2013; COD 2237362). The relaxed volume is 7.2% smaller. In the measured cell, the relaxed fractional coordinates put every atom but H within 0.09 Å of its measured place, and every H within 0.26 Å. A measured place of H is often rough, above all where it was found with X-rays, which hardly see H and put it too near the atom that it is bonded to.", "Measured: volume 9.40 Å³/atom (173 K, diffraction)."], "notes_on_the_results": {"notes": ["DFT reaches this structure both by itself and after a learned potential has taken the relaxation's first steps. No distortion of lower symmetry was looked for, except any that an order of spins or orbitals brings, so the crystal may be unstable against one.", "Its volume ends 7% smaller than in the measured structure from which it began. The calculation leaves out thermal and zero-point expansion.", "The strongest bonds, judged by their lengths, form separate C₁₆H₁₆O₄N₂ groups, and the shortest contact between those is H–O at 2.01 Å. Between atoms other than H it is O–N at 2.94 Å.", "No moments survive from a start with parallel spins.", "The band gap is indirect, from the zone-boundary point k = (0.5, 0.5, 0.5) to the zone-boundary point k = (0, 0.5, 0). The least direct gap lies at the zone-boundary point k = (0, 0.5, 0). Here k is in the reciprocal axes of the conventional cell."]}, "run_times": {"relaxation_and_ground_state": ["The learned potential PET-MAD, first guess at the structure, which DFT may not use (38 atoms): 30 s on 4 vCPUs (AMD EPYC).", "r²SCAN+rVV10 single point, 2 runs (38 atoms, spin-polarised): 11 s (32 k-points) and 17 s (30 k-points) on 16 vCPUs (Intel Xeon).", "r²SCAN+rVV10 relaxation, 5 runs (38 atoms): from 6 s (36 k-points, 2 steps) to 35 s (30 k-points, 17 steps) on 16 vCPUs, summing to 87 s.", "r²SCAN+rVV10 single point with band energies, 3 runs (38 atoms, 36 k-points): from 11 s (bands at 30 k-points) to 22 s (bands at 107 k-points) on 16 vCPUs (Intel Xeon), summing to 49 s.", "Together these used 46 vCPU-minutes."]}}